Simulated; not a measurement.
{"series": "insertion in a surface bond, as the site's atoms change (reaction: GeCl₂(g) + H* → GeHCl₂*; crystal: Ge; face: (001)-2×1; cover of the other sites: H)", "what_changes": "the site's atoms", "about": "These values are gathered from the members' own records, and the series may have further members that aren't given here. A pair of members is compared in the methods that have both. The methods disagree on it if two put it in opposite orders, each by more than any stated margin, and it's otherwise too close to tell if one is within that margin. Signs are counted likewise. A percentage is null where the mean size is within the margin. Agreement between methods doesn't show that they're right.", "quantities": [{"quantity": "the barrier from the lowest earlier minimum on the surface to the saddle, in eV", "methods_and_checks": ["Plane-wave PAW DFT on slabs in the DFT code, with no zero-point terms. A learned potential proposed the structures, r²SCAN+rVV10 converged them, and any other method is a single point on those. This sort of step hasn't been checked against measurements. Where 17 of our saddles' energies from the gas were set against experiments, mostly for small molecules on silicon and metals, r²SCAN+rVV10 was off by 0.38 eV on average (70% of their mean size), and too low in 16. On the same structures the error was 0.30 eV (55%) in rev-vdW-DF2, 0.28 eV (51%) in RPBE. RPBE has no dispersion term, so can put a state that dispersion binds, as it does a large adsorbed molecule, far too high. The methods' agreement is therefore also counted without it. A value “on a cluster” is a hybrid's on the slab, corrected to the named method on a cluster that is cut from it, and so isn't independent of that hybrid's."], "members": [{"member": "at a surface Ge atom", "r²SCAN+rVV10": 1.19, "CCSD(T) on a cluster": 1.34, "HSE06-D3(BJ)": 1.22, "rev-vdW-DF2": 1.17, "RPBE": 1.0, "ωB97M-V": 1.41}, {"member": "at a surface Sn atom next to Ge", "r²SCAN+rVV10": 0.98, "CCSD(T) on a cluster": 1.09, "HSE06-D3(BJ)": 1.03, "rev-vdW-DF2": 1.01, "RPBE": 0.78, "ωB97M-V": 1.17}], "agreement": {"margin": 0.03, "all methods but CCSD(T) on a cluster and RPBE": {"on_each_member's_sign": {"agree": 2, "disagree": 0}, "on_each_pair's_order": {"agree": 1, "disagree": 0}}, "all methods": {"on_each_member's_sign": {"agree": 2, "disagree": 0}, "on_each_pair's_order": {"agree": 1, "disagree": 0}}, "HSE06-D3(BJ) against r²SCAN+rVV10": {"on_each_member's_sign": {"agree": 2, "disagree": 0}, "on_each_pair's_order": {"agree": 1, "disagree": 0}, "mean_difference": 0.04, "mean_absolute_difference_as_percent_of_the_mean_size": 3.7, "mean_absolute_difference_in_changes_between_members_as_percent_of_their_mean_size": 9.5}, "rev-vdW-DF2 against r²SCAN+rVV10": {"on_each_member's_sign": {"agree": 2, "disagree": 0}, "on_each_pair's_order": {"agree": 1, "disagree": 0}, "mean_difference": 0.005, "mean_absolute_difference_as_percent_of_the_mean_size": 2.3, "mean_absolute_difference_in_changes_between_members_as_percent_of_their_mean_size": 23.8}, "ωB97M-V against r²SCAN+rVV10": {"on_each_member's_sign": {"agree": 2, "disagree": 0}, "on_each_pair's_order": {"agree": 1, "disagree": 0}, "mean_difference": 0.205, "mean_absolute_difference_as_percent_of_the_mean_size": 18.9, "mean_absolute_difference_in_changes_between_members_as_percent_of_their_mean_size": 14.3}, "CCSD(T) on a cluster against r²SCAN+rVV10": {"on_each_member's_sign": {"agree": 2, "disagree": 0}, "on_each_pair's_order": {"agree": 1, "disagree": 0}, "mean_difference": 0.13, "mean_absolute_difference_as_percent_of_the_mean_size": 12.0, "mean_absolute_difference_in_changes_between_members_as_percent_of_their_mean_size": 19.0}, "RPBE against r²SCAN+rVV10": {"on_each_member's_sign": {"agree": 2, "disagree": 0}, "on_each_pair's_order": {"agree": 1, "disagree": 0}, "mean_difference": -0.195, "mean_absolute_difference_as_percent_of_the_mean_size": 18.0, "mean_absolute_difference_in_changes_between_members_as_percent_of_their_mean_size": 4.8}}}, {"quantity": "the largest rise on the whole way from the reactants to the products, any desorption included, in eV", "methods_and_checks": ["Plane-wave PAW DFT on slabs in the DFT code, with no zero-point terms. A learned potential proposed the structures, r²SCAN+rVV10 converged them, and any other method is a single point on those. This sort of step hasn't been checked against measurements. Where 17 of our saddles' energies from the gas were set against experiments, mostly for small molecules on silicon and metals, r²SCAN+rVV10 was off by 0.38 eV on average (70% of their mean size), and too low in 16. On the same structures the error was 0.30 eV (55%) in rev-vdW-DF2, 0.28 eV (51%) in RPBE. RPBE has no dispersion term, so can put a state that dispersion binds, as it does a large adsorbed molecule, far too high. The methods' agreement is therefore also counted without it. A value “on a cluster” is a hybrid's on the slab, corrected to the named method on a cluster that is cut from it, and so isn't independent of that hybrid's."], "members": [{"member": "at a surface Ge atom", "r²SCAN+rVV10": 1.19, "CCSD(T) on a cluster": 1.34, "HSE06-D3(BJ)": 1.22, "rev-vdW-DF2": 1.17, "RPBE": 1.21, "ωB97M-V": 1.41}, {"member": "at a surface Sn atom next to Ge", "r²SCAN+rVV10": 0.98, "CCSD(T) on a cluster": 1.09, "HSE06-D3(BJ)": 1.03, "rev-vdW-DF2": 1.01, "RPBE": 0.88, "ωB97M-V": 1.17}], "agreement": {"margin": 0.03, "all methods but CCSD(T) on a cluster and RPBE": {"on_each_member's_sign": {"agree": 2, "disagree": 0}, "on_each_pair's_order": {"agree": 1, "disagree": 0}}, "all methods": {"on_each_member's_sign": {"agree": 2, "disagree": 0}, "on_each_pair's_order": {"agree": 1, "disagree": 0}}, "HSE06-D3(BJ) against r²SCAN+rVV10": {"on_each_member's_sign": {"agree": 2, "disagree": 0}, "on_each_pair's_order": {"agree": 1, "disagree": 0}, "mean_difference": 0.04, "mean_absolute_difference_as_percent_of_the_mean_size": 3.7, "mean_absolute_difference_in_changes_between_members_as_percent_of_their_mean_size": 9.5}, "rev-vdW-DF2 against r²SCAN+rVV10": {"on_each_member's_sign": {"agree": 2, "disagree": 0}, "on_each_pair's_order": {"agree": 1, "disagree": 0}, "mean_difference": 0.005, "mean_absolute_difference_as_percent_of_the_mean_size": 2.3, "mean_absolute_difference_in_changes_between_members_as_percent_of_their_mean_size": 23.8}, "ωB97M-V against r²SCAN+rVV10": {"on_each_member's_sign": {"agree": 2, "disagree": 0}, "on_each_pair's_order": {"agree": 1, "disagree": 0}, "mean_difference": 0.205, "mean_absolute_difference_as_percent_of_the_mean_size": 18.9, "mean_absolute_difference_in_changes_between_members_as_percent_of_their_mean_size": 14.3}, "CCSD(T) on a cluster against r²SCAN+rVV10": {"on_each_member's_sign": {"agree": 2, "disagree": 0}, "on_each_pair's_order": {"agree": 1, "disagree": 0}, "mean_difference": 0.13, "mean_absolute_difference_as_percent_of_the_mean_size": 12.0, "mean_absolute_difference_in_changes_between_members_as_percent_of_their_mean_size": 19.0}, "RPBE against r²SCAN+rVV10": {"on_each_member's_sign": {"agree": 2, "disagree": 0}, "on_each_pair's_order": {"agree": 1, "disagree": 0}, "mean_difference": -0.04, "mean_absolute_difference_as_percent_of_the_mean_size": 5.5, "mean_absolute_difference_in_changes_between_members_as_percent_of_their_mean_size": 57.1}}}, {"quantity": "the saddle's energy from the gas, in eV", "methods_and_checks": ["Plane-wave PAW DFT on slabs in the DFT code, with no zero-point terms. A learned potential proposed the structures, r²SCAN+rVV10 converged them, and any other method is a single point on those. This sort of step hasn't been checked against measurements. Where 17 of our saddles' energies from the gas were set against experiments, mostly for small molecules on silicon and metals, r²SCAN+rVV10 was off by 0.38 eV on average (70% of their mean size), and too low in 16. On the same structures the error was 0.30 eV (55%) in rev-vdW-DF2, 0.28 eV (51%) in RPBE. RPBE has no dispersion term, so can put a state that dispersion binds, as it does a large adsorbed molecule, far too high. The methods' agreement is therefore also counted without it. A value “on a cluster” is a hybrid's on the slab, corrected to the named method on a cluster that is cut from it, and so isn't independent of that hybrid's."], "members": [{"member": "at a surface Ge atom", "r²SCAN+rVV10": 0.45, "CCSD(T) on a cluster": 0.67, "HSE06-D3(BJ)": 0.34, "rev-vdW-DF2": 0.54, "RPBE": 1.21, "ωB97M-V": 0.74}, {"member": "at a surface Sn atom next to Ge", "r²SCAN+rVV10": 0.15, "CCSD(T) on a cluster": 0.35, "HSE06-D3(BJ)": 0.09, "rev-vdW-DF2": 0.3, "RPBE": 0.88, "ωB97M-V": 0.45}], "agreement": {"margin": 0.03, "all methods but CCSD(T) on a cluster and RPBE": {"on_each_member's_sign": {"agree": 2, "disagree": 0}, "on_each_pair's_order": {"agree": 1, "disagree": 0}}, "all methods": {"on_each_member's_sign": {"agree": 2, "disagree": 0}, "on_each_pair's_order": {"agree": 1, "disagree": 0}}, "HSE06-D3(BJ) against r²SCAN+rVV10": {"on_each_member's_sign": {"agree": 2, "disagree": 0}, "on_each_pair's_order": {"agree": 1, "disagree": 0}, "mean_difference": -0.085, "mean_absolute_difference_as_percent_of_the_mean_size": 28.3, "mean_absolute_difference_in_changes_between_members_as_percent_of_their_mean_size": 16.7}, "rev-vdW-DF2 against r²SCAN+rVV10": {"on_each_member's_sign": {"agree": 2, "disagree": 0}, "on_each_pair's_order": {"agree": 1, "disagree": 0}, "mean_difference": 0.12, "mean_absolute_difference_as_percent_of_the_mean_size": 40.0, "mean_absolute_difference_in_changes_between_members_as_percent_of_their_mean_size": 20.0}, "ωB97M-V against r²SCAN+rVV10": {"on_each_member's_sign": {"agree": 2, "disagree": 0}, "on_each_pair's_order": {"agree": 1, "disagree": 0}, "mean_difference": 0.295, "mean_absolute_difference_as_percent_of_the_mean_size": 98.3, "mean_absolute_difference_in_changes_between_members_as_percent_of_their_mean_size": 3.3}, "CCSD(T) on a cluster against r²SCAN+rVV10": {"on_each_member's_sign": {"agree": 2, "disagree": 0}, "on_each_pair's_order": {"agree": 1, "disagree": 0}, "mean_difference": 0.21, "mean_absolute_difference_as_percent_of_the_mean_size": 70.0, "mean_absolute_difference_in_changes_between_members_as_percent_of_their_mean_size": 6.7}, "RPBE against r²SCAN+rVV10": {"on_each_member's_sign": {"agree": 2, "disagree": 0}, "on_each_pair's_order": {"agree": 1, "disagree": 0}, "mean_difference": 0.745, "mean_absolute_difference_as_percent_of_the_mean_size": 248.3, "mean_absolute_difference_in_changes_between_members_as_percent_of_their_mean_size": 10.0}}}, {"quantity": "the adsorption energy, in eV", "methods_and_checks": ["Plane-wave PAW DFT on slabs in the DFT code, with no zero-point terms. A learned potential proposed the structures, r²SCAN+rVV10 converged them, and any other method is a single point on those. This sort of step hasn't been checked against measurements. Where 17 of our saddles' energies from the gas were set against experiments, mostly for small molecules on silicon and metals, r²SCAN+rVV10 was off by 0.38 eV on average (70% of their mean size), and too low in 16. On the same structures the error was 0.30 eV (55%) in rev-vdW-DF2, 0.28 eV (51%) in RPBE. RPBE has no dispersion term, so can put a state that dispersion binds, as it does a large adsorbed molecule, far too high. The methods' agreement is therefore also counted without it. A value “on a cluster” is a hybrid's on the slab, corrected to the named method on a cluster that is cut from it, and so isn't independent of that hybrid's."], "members": [{"member": "at a surface Ge atom", "r²SCAN+rVV10": -0.74, "CCSD(T) on a cluster": -0.66, "HSE06-D3(BJ)": -0.87, "rev-vdW-DF2": -0.64, "RPBE": 0.21, "ωB97M-V": -0.67}, {"member": "at a surface Sn atom next to Ge", "r²SCAN+rVV10": -0.83, "CCSD(T) on a cluster": -0.74, "HSE06-D3(BJ)": -0.94, "rev-vdW-DF2": -0.71, "RPBE": 0.1, "ωB97M-V": -0.72}], "agreement": {"margin": 0.03, "all methods but CCSD(T) on a cluster and RPBE": {"on_each_member's_sign": {"agree": 2, "disagree": 0}, "on_each_pair's_order": {"agree": 1, "disagree": 0}}, "all methods": {"on_each_member's_sign": {"agree": 0, "disagree": 2}, "on_each_pair's_order": {"agree": 1, "disagree": 0}}, "HSE06-D3(BJ) against r²SCAN+rVV10": {"on_each_member's_sign": {"agree": 2, "disagree": 0}, "on_each_pair's_order": {"agree": 1, "disagree": 0}, "mean_difference": -0.12, "mean_absolute_difference_as_percent_of_the_mean_size": 15.3, "mean_absolute_difference_in_changes_between_members_as_percent_of_their_mean_size": 22.2}, "rev-vdW-DF2 against r²SCAN+rVV10": {"on_each_member's_sign": {"agree": 2, "disagree": 0}, "on_each_pair's_order": {"agree": 1, "disagree": 0}, "mean_difference": 0.11, "mean_absolute_difference_as_percent_of_the_mean_size": 14.0, "mean_absolute_difference_in_changes_between_members_as_percent_of_their_mean_size": 22.2}, "ωB97M-V against r²SCAN+rVV10": {"on_each_member's_sign": {"agree": 2, "disagree": 0}, "on_each_pair's_order": {"agree": 1, "disagree": 0}, "mean_difference": 0.09, "mean_absolute_difference_as_percent_of_the_mean_size": 11.5, "mean_absolute_difference_in_changes_between_members_as_percent_of_their_mean_size": 44.4}, "CCSD(T) on a cluster against r²SCAN+rVV10": {"on_each_member's_sign": {"agree": 2, "disagree": 0}, "on_each_pair's_order": {"agree": 1, "disagree": 0}, "mean_difference": 0.085, "mean_absolute_difference_as_percent_of_the_mean_size": 10.8, "mean_absolute_difference_in_changes_between_members_as_percent_of_their_mean_size": 11.1}, "RPBE against r²SCAN+rVV10": {"on_each_member's_sign": {"agree": 0, "disagree": 2}, "on_each_pair's_order": {"agree": 1, "disagree": 0}, "mean_difference": 0.94, "mean_absolute_difference_as_percent_of_the_mean_size": 119.7, "mean_absolute_difference_in_changes_between_members_as_percent_of_their_mean_size": 22.2}}}, {"quantity": "the reaction energy, in eV", "methods_and_checks": ["Plane-wave PAW DFT on slabs in the DFT code, with no zero-point terms. A learned potential proposed the structures, r²SCAN+rVV10 converged them, and any other method is a single point on those. This sort of step hasn't been checked against measurements. Where 17 of our saddles' energies from the gas were set against experiments, mostly for small molecules on silicon and metals, r²SCAN+rVV10 was off by 0.38 eV on average (70% of their mean size), and too low in 16. On the same structures the error was 0.30 eV (55%) in rev-vdW-DF2, 0.28 eV (51%) in RPBE. RPBE has no dispersion term, so can put a state that dispersion binds, as it does a large adsorbed molecule, far too high. The methods' agreement is therefore also counted without it. A value “on a cluster” is a hybrid's on the slab, corrected to the named method on a cluster that is cut from it, and so isn't independent of that hybrid's."], "members": [{"member": "at a surface Ge atom", "note": "In RPBE another of its products lies lower.", "r²SCAN+rVV10": -1.25, "HSE06-D3(BJ)": -1.41, "rev-vdW-DF2": -0.92, "RPBE": -0.21, "ωB97M-V": -1.15}, {"member": "at a surface Sn atom next to Ge", "r²SCAN+rVV10": -1.32, "CCSD(T) on a cluster": -1.29, "HSE06-D3(BJ)": -1.48, "rev-vdW-DF2": -1.0, "RPBE": -0.38, "ωB97M-V": -1.2}], "agreement": {"margin": 0.03, "all methods but RPBE and CCSD(T) on a cluster": {"on_each_member's_sign": {"agree": 2, "disagree": 0}, "on_each_pair's_order": {"agree": 1, "disagree": 0}}, "all methods": {"on_each_member's_sign": {"agree": 2, "disagree": 0}, "on_each_pair's_order": {"agree": 1, "disagree": 0}}, "HSE06-D3(BJ) against r²SCAN+rVV10": {"on_each_member's_sign": {"agree": 2, "disagree": 0}, "on_each_pair's_order": {"agree": 1, "disagree": 0}, "mean_difference": -0.16, "mean_absolute_difference_as_percent_of_the_mean_size": 12.5, "mean_absolute_difference_in_changes_between_members_as_percent_of_their_mean_size": 0.0}, "rev-vdW-DF2 against r²SCAN+rVV10": {"on_each_member's_sign": {"agree": 2, "disagree": 0}, "on_each_pair's_order": {"agree": 1, "disagree": 0}, "mean_difference": 0.325, "mean_absolute_difference_as_percent_of_the_mean_size": 25.3, "mean_absolute_difference_in_changes_between_members_as_percent_of_their_mean_size": 14.3}, "ωB97M-V against r²SCAN+rVV10": {"on_each_member's_sign": {"agree": 2, "disagree": 0}, "on_each_pair's_order": {"agree": 1, "disagree": 0}, "mean_difference": 0.11, "mean_absolute_difference_as_percent_of_the_mean_size": 8.6, "mean_absolute_difference_in_changes_between_members_as_percent_of_their_mean_size": 28.6}, "RPBE against r²SCAN+rVV10": {"on_each_member's_sign": {"agree": 2, "disagree": 0}, "on_each_pair's_order": {"agree": 1, "disagree": 0}, "mean_difference": 0.99, "mean_absolute_difference_as_percent_of_the_mean_size": 77.0, "mean_absolute_difference_in_changes_between_members_as_percent_of_their_mean_size": 142.9}}}]}